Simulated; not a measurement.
{"formula": "Cu3AsS4", "space_group": "P-43m", "property": "dilute substitutional solute", "of": {"solute": "Al"}, "method": {"name": "r²SCAN supercell, relaxed in a fixed cell and corrected for its strain", "program": "dft", "known_error": "In pure non-magnetic metals, plain r²SCAN missed 22 measured heats of solution by 0.13 eV on average and up to 0.5, 32 changes of volume by 0.6 Å³ and up to 3.8, with transition metals' the worst, and 18 bindings with a vacancy by 0.07 eV and up to 0.2, and all three heats at saturation were 0.3 to 0.7 eV too high; no compound was checked."}, "notes": ["One atom of Al took the place of one of As or Cu or S in a supercell of 64 atoms that repeats every 10.5 Å, and the atoms were relaxed in the fixed cell. Each of three unlike sites was calculated.", "The remaining notes are on the crystal's structure and ground state.", "A real form can lie above another if it is made at high pressure or temperature. DFT can also misrank two forms, as r²SCAN puts rutile above anatase, and hcp Co above bcc.", "r²SCAN puts Cu's and Ag's filled d levels too high, so such a compound's gap is typically 0.6 to 1.1 eV too narrow, and can close."], "structure": {"cell": {"a": 5.259}, "sites": [["Cu", "3c", 0, 0.5, 0.5], ["As", "1a", 0, 0, 0], ["S", "4e", 0.2525, 0.2525, 0.2525]], "relaxed_in": "r²SCAN", "starting_structure": "a calculated one from the Materials Project"}, "values": {"replaces": "As", "heat_of_solution_from_its_element_eV": -3.67, "chemical_potential_of_the_replaced_atom_for_that_heat_from_its_element_eV": -0.7, "heat_of_solution_at_saturation_eV": -0.31, "change_of_volume_Å3_per_solute_atom": -3.3}, "ground_state": {"method": "r²SCAN", "program": "dft", "energy_above_hull_meV_per_atom": 37, "magnetic_order": "none"}, "notes_on_the_results": {"notes": ["Its heat of solution on As is −3.67 eV, counted from fcc Al (space group Fm-3m), so dissolving it gives off heat. By these energies the host lies above a mixture of other phases, and so can't grow in equilibrium. The conditions that those would set stand in for its growth, with a chemical potential, counted from the element at 0 K, of −0.70 eV for As. The heat would be −2.14 eV on Cu and 1.21 eV on S. At saturation the heat on As is −0.31 eV, with chemical potentials, counted from the elements at 0 K, of −3.36 eV for Al and −0.70 eV for As, in equilibrium with elemental S, solid Cu₉As₄S₁₂ (structure by analogy), solid CuS from our own calculations and solid Cu₃AlS₄ from our own calculations. That heat depends on how stable solid Cu₉As₄S₁₂, solid CuS and solid Cu₃AlS₄ really are, for which only a predicted structure was used. With little or no cost even then, it may dissolve far beyond the dilute limit, or form a compound that isn't listed. The host lies 37 meV per atom above its competing phases of other formulas, and is taken as level with them for the chemical potentials, which is a convention: setting them by the host and some of those phases could move a heat by many times that much.", "With the Al on As, relaxing moves the nearest atoms: 4 S by 0.03 Å inwards. The Al stays on the site, and as nearest neighbours has 4 S at 2.27 Å. By the cell's stress and the host's bulk modulus, each atom of Al would shrink the crystal by 3.3 Å³, or 18% of a mean atom's volume. This state has no moments, and no run started with one on the solute.", "On Cu the Al would change the volume by +13.7 Å³, and has 4 S at 2.25 Å. On S it would change the volume by +9.5 Å³, and has 3 Cu at 2.48 Å and 1 As at 2.69 Å.", "No site between the atoms was calculated. Each cell was relaxed again after the Al had been pushed 0.3 Å off its place, so that no symmetry could hold it. That gained no more than 0.02 eV. A lower form may still have been missed. Zero-point motion and the entropy of vibrations are left out.", "The remaining notes are on the crystal's structure and ground state.", "Another structure of this formula, one built by analogy with a form of Cu₃SbS₄, in space group I-42m, lies 14 meV per atom below the crystal."]}, "run_times": {"this_property": ["Choice of a supercell: 2 s on 16 vCPUs (AMD EPYC).", "r²SCAN single point (8 atoms, 1,024 k-points): 18 s on 4 vCPUs (Intel Xeon 6975P-C).", "r²SCAN single point, 2 runs (8 atoms, 1,024 k-points): 12 to 19 s each on 4 vCPUs (AMD EPYC).", "r²SCAN single point, 6 runs (64 atoms): from 35 s (3×3×3 k-mesh, spin-polarised) to 93 s (128 k-points) on 16 vCPUs (AMD EPYC), summing to 6.5 min.", "r²SCAN relaxation in a fixed cell, 9 runs (64 atoms, 3×3×3 k-mesh): from 27 s (4 steps) to 2.4 min (6 steps) on 16 vCPUs (AMD EPYC), summing to 10 min.", "Together these used 4.6 vCPU-hours.", "Its runs, timed or not, include those on the perfect crystal, but not any shared ones behind its elements' energies and its competing phases."]}}